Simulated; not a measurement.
{"formula": "Zr5Sn3Sb", "space_group": "P6_3/mcm", "property": "Mössbauer parameters", "of": {"nucleus": "119Sn"}, "method": {"name": "r²SCAN", "program": "dft", "known_error": "In our tests its isomer shifts missed 27 measured ones by 0.12 mm/s on average, and its splittings were typically a quarter off, and too large for tin(II)."}, "notes": ["The parameters are for atoms at rest. Velocities are for the γ ray of 23.87 keV. The splitting has the sign of eQVzz, for the excited level's tabulated quadrupole moment Q of −132 mb (Stone, IAEA, INDC(NDS)-0833, 2021).", "The isomer shift is against CaSnO₃ or SnO₂, from the density at the nucleus by a straight line that is fitted to the measured shifts of 27 sites. How well it ranks similar crystals hasn't been tested.", "Spin–orbit coupling is left out, which can move the gradients at and beside Sn and Sb. In our tests it moved some heavy elements' by next to nothing, and Bi's in Bi₂Se₃ by over half.", "Where the asymmetry is near 1, the signs and Vzz's axis say little."], "values": {"sites": {"Sn": {"isomer_shift_mm_per_s": 1.7, "quadrupole_splitting_mm_per_s": -0.69, "Vzz_1e21_V_per_m2": 7.45, "asymmetry": 0.85, "Vzz_axis": "along c"}}}, "structure": {"cell": {"a": 8.81, "c": 5.999}, "sites": [["Zr", "4d", "1/3", "2/3", 0], ["Zr", "6g", 0.2789, 0, 0.25], ["Sn", "6g", 0.6104, 0, 0.25], ["Sb", "2b", 0, 0, 0]], "relaxed_in": "r²SCAN", "starting_structure": "a guess, made by putting other elements into another crystal's structure, and relaxing or resizing it with learned potentials"}, "ground_state": {"method": "r²SCAN", "program": "dft", "energy_above_hull_meV_per_atom": 11, "magnetic_order": "none"}, "notes_on_the_results": {"notes": ["By Löwdin's projections, Sn's valence shell holds 1.35 s and 3.12 p electrons, of which the p orbital along the axis of Vzz holds 0.99 electrons, and the two across it 1.06 each on average. These counts move charge from anions to cations, so they compare only between sites with like neighbours, and to about 0.03 electron. In our tests an imbalance of under 0.2 electron followed the gradient poorly. In a few test crystals an s electron was worth about +3.6 mm/s of shift, and a p electron −0.4.", "The remaining notes are on the crystal's structure and ground state.", "The crystal lies 11 meV per atom above another structure of this formula, one from our own calculations in space group Cmcm."]}, "run_times": {"this_property": ["r²SCAN single point with electric field gradients, 2 runs (18 atoms): 11 s (324 k-points) and 21 s (704 k-points) on 16 vCPUs (AMD EPYC).", "r²SCAN single point (18 atoms, 324 k-points): 19 s on 16 vCPUs (AMD EPYC).", "Together these used 14 vCPU-minutes."]}}